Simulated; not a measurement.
{"formula": "LiBaClF2", "space_group": "Cmcm", "property": "band gap", "method": {"name": "HSE06, without phonons or spin–orbit coupling, but for the values that name the coupling", "program": "dft"}, "notes": ["Coordinates of k are in the reciprocal axes of the conventional cell."], "structure": {"cell": {"a": 4.122, "b": 11.507, "c": 7.577}, "sites": [["Li", "4a", 0, 0, 0], ["Ba", "4c", 0, 0.2744, 0.25], ["Cl", "4c", 0, 0.5503, 0.25], ["F", "8f", 0, 0.1554, 0.5535]], "relaxed_in": "r²SCAN", "starting_structure": "a calculated one from the Alexandria database"}, "values": {"band_gap_eV": 7.73, "gap_type": "direct", "valence_top_at": "Γ", "conduction_bottom_at": "Γ", "least_direct_gap_eV": 7.73, "band_gap_with_spin_orbit_eV": 7.72}, "ground_state": {"method": "r²SCAN", "program": "dft", "energy_above_hull_meV_per_atom": 62, "band_gap_eV": 7.04, "magnetic_order": "none"}, "notes_on_the_results": {"notes": ["The valence bands are as high at the zone-boundary point k = (0.5, 0.5, 0), to within 0.01 eV.", "The gap with spin–orbit coupling is HSE06's, less the 0.01 eV that the coupling takes from the gap in r²SCAN on this structure."], "on_the_method": {"known_error": "In our tests on 19 halides to which it gave over 6 eV, HSE06 was 2 eV narrower than the measured gap on average."}}, "run_times": {"this_property": ["HSE06 single point with band energies (10 atoms, 45 k-points, bands at 7 k-points): 15 s on 16 vCPUs (Intel Xeon).", "r²SCAN+SOC single point with band energies (10 atoms, 48 k-points, with a search for the band edges over many further k-points): 8 s on 16 vCPUs (Intel Xeon).", "Together these used 6.1 vCPU-minutes.", "Of these, the runs added for a study of the band edges with spin–orbit coupling (methods run: r²SCAN+SOC) used 2.1 vCPU-minutes.", "A calculation may also rest on runs that weren't added for it."]}}